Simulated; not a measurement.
{"formula": "OsC4O4Cl2", "space_group": "C2/c", "property": "orbital make-up of the electronic states", "method": {"name": "r²SCAN+rVV10, with Löwdin's projections of the states", "program": "our DFT code", "known_error": "In our tests on 61 crystals, our DFT code and VASP agreed within 0.05 eV on a centre and 1 point on a share nine times in ten, but another choice of orbitals often changes a share by 10 to 60% of itself, and typically moves a centre by 0.1 eV, or by 0.3 for an early metal's d and 0.7 for a metal's p."}, "notes": ["Our DFT code projects the states on free atoms' orbitals, made orthogonal by Löwdin's method, and our own script averages over energy, so counts and shares are approximate.", "A shell's centre is the mean energy of the middle 80% of its filled states, over all its element's atoms, and its marks are the means around their 10% and 90% points. Its count includes its share of the bonds, so a formally empty shell has one too.", "What a shell has below the lowest energy that is counted, as in the 2s bands of N, O and F, is left out, so its count can be short.", "Energies are from the valence-band top, and states are counted down to −12 eV. A shell may have gaps between its marks, so its centre is a mean and needn't be a level. Weight in a distant band can pull a mark far out, and the centre too.", "The shares of the highest filled and the lowest empty state are means over any states that are degenerate with them. Those within 0.3 eV can differ, since a flatter band nearby can outweigh that state.", "The rest of the states lies in shells that aren't named, such as most elements' outer s, or in no orbital, as between the atoms. Most metals' empty p shells aren't projected on, so their neighbours' counts and shares take in part of that weight.", "These states are calculated without spin–orbit coupling, which would split Os 5d.", "The remaining notes are on the crystal's structure and ground state.", "In a crystal of molecules, the gap in r²SCAN+rVV10 was typically 35 to 45% narrower than by G₀W₀ in our tests."], "structure": {"cell": {"a": 6.549, "b": 10.159, "c": 11.418, "beta": 96.11}, "sites": [["Os", "4e", 0, 0.0703, 0.25], ["C", "8f", 0.0919, 0.2024, 0.1499], ["C", "8f", 0.2257, 0.4339, 0.6587], ["O", "8f", 0.0646, 0.4335, 0.6124], ["O", "8f", 0.1426, 0.2844, 0.0918], ["Cl", "8f", 0.1297, 0.8972, 0.1302]], "relaxed_in": "r²SCAN+rVV10", "starting_structure": "a measured one from the Crystallography Open Database"}, "values": {"filled_shells": {"Os 5d": {"electrons_per_atom": 6.6, "centre_eV": -3.26, "lower_mark_eV": -8.0, "upper_mark_eV": -0.3}, "C 2p": {"electrons_per_atom": 2.1, "centre_eV": -6.01, "lower_mark_eV": -8.2, "upper_mark_eV": -4.4}, "O 2p": {"electrons_per_atom": 4.3, "centre_eV": -6.08, "lower_mark_eV": -8.4, "upper_mark_eV": -3.5}, "Cl 3p": {"electrons_per_atom": 5.5, "centre_eV": -1.07, "lower_mark_eV": -2.4, "upper_mark_eV": -0.1}}, "shares_within_0.3_eV_of_the_valence_band_top_percent": {"Cl 3p": 77, "Os 5d": 15, "O 2p": 5, "C 2p": 2, "the rest": 1}, "shares_within_0.3_eV_of_the_conduction_band_bottom_percent": {"C 2p": 53, "O 2p": 25, "Cl 3p": 9, "Os 5d": 6, "the rest": 6}, "shares_of_the_highest_filled_state_percent": {"Cl 3p": 65, "Os 5d": 24, "O 2p": 7, "C 2p": 3, "the rest": 1}, "shares_of_the_lowest_empty_state_percent": {"C 2p": 52, "O 2p": 23, "Cl 3p": 10, "Os 5d": 7, "the rest": 7}}, "ground_state": {"method": "r²SCAN+rVV10", "program": "our DFT code", "energy_above_hull_meV_per_atom": 98, "magnetic_order": "none"}, "run_times": {"this_property": ["Our DFT code, r²SCAN+rVV10 single point with density of states (22 atoms, 75 k-points, 500-point k-mesh for the density of states): 37 s on 16 vCPUs (AMD EPYC)."]}}